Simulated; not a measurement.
{"formula": "Ag5AuSe4", "space_group": "C2/m", "property": "Mössbauer parameters", "of": {"nucleus": "197Au"}, "method": {"name": "r²SCAN", "program": "dft", "known_error": "Those of linear gold(I) were 11 to 38% too small, and those of square-planar gold(III) up to 1.9 mm/s off, most of all where the measured one is near zero."}, "notes": ["Spin–orbit coupling is left out, which can move the gradients at and beside Au. In our tests it moved some heavy elements' by next to nothing, and Bi's in Bi₂Se₃ by over half.", "The remaining notes are on the crystal's structure and ground state.", "r²SCAN puts Cu's and Ag's filled d levels too high, so such a compound's gap is typically 0.6 to 1.1 eV too narrow, and can close."], "values": {"sites": {"Au": {"isomer_shift_mm_per_s": null, "quadrupole_splitting_mm_per_s": 1.82, "Vzz_1e21_V_per_m2": 16.0, "asymmetry": 0.65, "Vzz_axis": "at 88° to its shortest bond (to Se)"}}}, "structure": {"cell": {"a": 17.826, "b": 3.956, "c": 6.37, "beta": 107.3}, "sites": [["Ag", "2a", 0, 0, 0], ["Ag", "4i", 0.2908, 0, 0.9163], ["Ag", "4i", 0.3095, 0, 0.3834], ["Au", "2c", 0, 0, 0.5], ["Se", "4i", 0.1523, 0, 0.275], ["Se", "4i", 0.4375, 0, 0.2563]], "relaxed_in": "r²SCAN", "starting_structure": "a calculated one from the Alexandria database"}, "ground_state": {"method": "r²SCAN", "program": "dft", "energy_above_hull_meV_per_atom": 69, "magnetic_order": "none"}, "notes_on_the_results": {"notes": ["The parameters are for atoms at rest. Velocities are for the γ ray of 77.3 keV. The splitting has the sign of eQVzz, for the ground level's tabulated quadrupole moment Q of +547 mb (Stone, IAEA, INDC(NDS)-0833, 2021).", "At Au the isomer shift comes out as +0.85 mm/s.", "By Löwdin's projections in the DFT code, Au's d orbitals hold 9.53 electrons, and dxy + dx²−y² − (dxz + dyz)/2 − dz² is −0.31, with z along the axis of Vzz. These counts move charge from anions to cations, so they compare only between sites with like neighbours, and to about 0.03 electron. A positive imbalance makes Vzz more positive, but uneven p orbitals, which aren't counted, often outweigh it.", "The isomer shift is against a source in Pt, from the density at the nucleus by a straight line that is fitted to the measured shifts of 12 sites. It misses those by nearly a fifth of their range, so the shift isn't given as a value."]}, "run_times": {"this_property": ["r²SCAN single point with electric field gradients (10 atoms, 2,112 k-points): 97 s on 16 vCPUs (Intel Xeon).", "r²SCAN single point with electric field gradients on a coarser k-mesh as a check (10 atoms, 972 k-points): 32 s on 16 vCPUs (Intel Xeon).", "r²SCAN single point (10 atoms, 441 k-points): 25 s on 16 vCPUs (AMD EPYC).", "Together these used 41 vCPU-minutes."]}}